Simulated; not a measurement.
{"step": "Ru(acac)2(CO)2* + H* → Ru(acac)(CO)2* + Hacac*", "covered_by": "H*, 8 in the cell, or 5.0 a nm²", "abbreviations": {"Hacac": "acetylacetone (enol), C5H8O2", "acac": "acetylacetonate, C5H7O2"}, "face": "Ru(0001)", "about": "Part of a network of reactions for the thermal atomic layer deposition of Ru on itself. The slab was cut from the crystal at rev-vdW-DF2's lattice (a = 2.711, c = 4.276 Å), and is 6.4 Å thick, with its lowest 50% of atoms held. In rev-vdW-DF2's tests of this slab with Cl, CO and an adatom, a finer k-mesh than the energies' moved an energy of adsorption by up to 0.01 eV (0.5%), a wider cell (where the site was the same) by 0.01 eV (0.6%), and more held layers by 0.07 eV (3.3%), where the percentages are of those energies' mean size.", "method": "Plane-wave PAW DFT in our DFT code. rev-vdW-DF2 made the structures and vibrations, from starts that learned potentials proposed, and r²SCAN+rVV10, optB88-vdW and RPBE are single points on those structures. optB88-vdW is close kin to rev-vdW-DF2, so their agreement shows little. RPBE has no dispersion, so it binds large fragments too weakly, to the slab and to each other. A star marks what is adsorbed. Energies are electronic, with no zero-point energy unless they say so. PET-MAD ran with D3 dispersion. The slab is Ru100, with its lowest 50 atoms held, in a cell of 1.59 nm² by 27.5 Å, with a dipole correction. Its k-mesh is 2×2 shifted for structures and 3×3 shifted for energies, which are extrapolated from a Gaussian smearing of 0.2 eV. Each energy had a search for lower electronic states. rev-vdW-DF2's also tested for a magnet, and the other methods have spin only where it found one. In a bond or a structure the slab's atoms are marked (s) and the layer's (l), and z is from the slab's highest atom under the layer alone. Atoms count as bonded within 1.22 times the sum of their covalent radii plus 0.1 Å, and hollows of different stacking aren't told apart. Wavenumbers are with the slab held still, so by the reduced mass the stretch of a bond to one of its atoms is too low, by up to about half where that atom is much the lighter. The layer is held still too, so the stretch of a heavy atom's bond to one of its light atoms can be several times too low. The layer's copies are spectators, and whatever the equation names is added to them. Every structure has that same count, which stay whole on the slab but are arranged anew, and its energy is taken against the layer alone, as its own search arranged it, which needn't be the lowest way. What is added can squeeze the spectators into the rest of a small cell, which can cost more than on a wide face at this coverage. Only a metal atom that is added, bare or in a complex, may bond to spectators, and not if one of its ligands is their like. Any other bond to one counts as another species, and so as another step. Whether such a layer would form, or last at a process's temperature, isn't tested here. Each reactant and product is at its lowest found, in a cell of its own with the whole layer. But Ru(acac)2(CO)2* was sought by landing the free molecule, so a lower form may lie behind a barrier. A path may pass through such a form, and the values still count from the given one.", "the_layer_alone_in_rev-vdW-DF2": {"copies_by_their_bonds": {"H to 3 Ru": 8}}, "search": "The learned potential PET-MAD began 64 scans, and refined the lowest. DFT tried 2 of its lowest paths, and a lower one may exist. Moves between sites, of the spectators too, are taken to be faster than the step.", "known_errors": ["Against 15 barriers of small molecules on Ru, Rh, Ir and NiAl, derived from measurements (three are those of functionals that match molecular beams, one of them RPBE), the mean absolute error was 0.41 eV (46% of the mean size) in rev-vdW-DF2, 0.50 (55%) in r²SCAN+rVV10, 0.35 (39%) in optB88-vdW and 0.16 (18%) in RPBE. On average rev-vdW-DF2 put the 7 from the gas 0.56 eV (77%) too low, the 5 splittings on the surface 0.29 eV (31%) too low and the 3 recombinations 0.28 eV (22%) too high. In rev-vdW-DF2, 29 differences between them of over 0.2 eV (0.87 on average) were 58% off, and 86% had the right sign. So rev-vdW-DF2 missed our pass mark (0.2 eV and 25%, with differences under 50% off and 85% right in sign). RPBE met it. Trends between faces are barely tested. No measured case had a halogen, a precursor or a large ligand, or was on Mo or a silicide.", "In all 26 whole reactions that were checked against tabulated enthalpies (of metal halides, carbonyls and RuO₄), all four methods put the way from the gaseous precursor to the film too far uphill, by a mean 1.6 to 1.9 eV a molecule (47% to 57% of the mean size). Their spread doesn't show this error, and how it's shared among the steps is unknown.", "That check is of clean faces. Among spectators only two values were checked, water's binding among O on Ru and CO's barrier to burning among O on Rh (with 0.44 of a layer, against the measured 0.5), and the mean absolute error was 0.18 eV (20% of the mean size) in rev-vdW-DF2, 0.33 (37%) in r²SCAN+rVV10, 0.18 (21%) in optB88-vdW and 0.27 (30%) in RPBE. These are too few for a pass.", "A lower arrangement may exist. A fragment that is no step's reactant has seldom had such a start.", "Of 161 random states and tops on covered faces, a search twice as long from another seed found one lower by over 0.1 eV for 29 (18%), by 1.12 eV at most, and only a higher one for 25. It found one for 1 of the 2 that had none.", "In 14 random cases with no spin in the narrower cells, VASP's r²SCAN+rVV10 gave the saddles' heights over their two ends within 0.008 eV of this program's on average (1.0% of their mean size), and 0.04 eV at worst."], "outcome": "On the lowest proposed path DFT couldn't converge this step's saddle, so the barrier is only an estimate, which may be too high or too low. The top is no stationary point: DFT relaxed it with its reacting coordinates held where PET-MAD's path was highest, and with springs on any other bond within the adsorbate that was about to part. Its distances from the slab were held too, as a first relaxation slid away from that point or was otherwise unsound. ", "in_rev-vdW-DF2": {"apart": {"Ru(acac)2(CO)2*": "Ru to 1 Ru; O to 1 Ru (×3); C to 1 Ru (×2); C to 2 Ru", "H*": "H to 3 Ru"}, "at_the_top": {"bonds_to_the_slab_Å": {"Ru1–Ru(s)": [2.86, 2.88, 3.13], "C6–Ru(s)": [2.22], "O7–Ru(s)": [2.08], "C8–Ru(s)": [2.23], "C10–Ru(s)": [2.2], "O15–Ru(s)": [2.13, 2.33], "C32–Ru(s)": [2.07, 2.22], "O33–Ru(s)": [2.17], "H34–Ru(s)": [1.91]}, "own_bonds_Å": {"C2–C6": 1.51, "C6–O7": 1.34, "C6–C8": 1.45, "C8–C10": 1.48, "C10–C11": 1.51, "C10–O15": 1.38, "C16–C20": 1.51, "Ru1–O21": 2.11, "C20–O21": 1.28, "C20–C22": 1.4, "C22–C24": 1.4, "C24–C25": 1.5, "Ru1–O29": 2.09, "C24–O29": 1.28, "Ru1–C30": 1.82, "C30–O31": 1.16, "Ru1–C32": 1.99, "C32–O33": 1.24, "Ru1–H34": 1.7}, "bader_charge_e": -1.4, "bader_charges_e": {"Ru1": 0.95, "C2": 0.02, "C6": 0.55, "O7": -1.02, "C8": -0.13, "C10": 0.43, "C11": 0.03, "O15": -1.02, "C16": 0.01, "C20": 0.76, "O21": -1.08, "C22": -0.06, "C24": 0.77, "C25": 0.02, "O29": -1.1, "C30": 0.99, "O31": -1.1, "C32": 0.48, "O33": -1.07}, "work_function_eV": {"the_layer_alone": 5.3, "with_it": 4.26}, "wavenumbers_cm-1": "61i 3 34 40 42 54 66 77 87 96 105 125 128 131 149 153 165 173 185 208 223 235 239 245 247 273 299 302 324 338 347 355 395 405 417 422 446 476 490 539 542 549 565 574 598 621 650 656 766 772 819 850 881 929 929 934 973 988 990 1003 1007 1016 1017 1080 1142 1183 1190 1254 1257 1340 1341 1344 1345 1381 1385 1389 1404 1414 1418 1418 1421 1427 1428 1444 1502 1518 1555 1985 2863 2905 2941 2948 2952 2971 3005 3008 3009 3015 3019 3049 3050 3112", "to_the_nearest_spectators_Å": ["H9–H(l) 2.78", "H14–H(l) 2.95", "O31–H(l) 3.17"]}}, "notes": ["Some of the clean face's values are from a cell of another width.", "The clean face's top is no saddle."], "run_times": ["a search for a fragment's layers with the learned potential PET-MAD (138 atoms): 2,236 s on 16 vCPUs (AMD EPYC).", "anneals by molecular dynamics, and relaxations with a learned potential, and not DFT (108 atoms): 97 s on one shared H100.", "relaxations with a learned potential, and not DFT (108 atoms): 1 s on one shared H100.", "rev-vdW-DF2 relaxation of a slab in our DFT code, 5 runs (108 atoms): 61 to 86 s each on 16 vCPUs (AMD EPYC).", "rev-vdW-DF2 single point on a slab in our DFT code, with a search for lower electronic states, 4 runs (108 to 142 atoms): 52 to 1,241 s each on 16 vCPUs (AMD EPYC).", "a search for a fragment's poses with the learned potential PET-MAD (133 atoms): 1,183 s on 16 vCPUs (AMD EPYC).", "a search for a step's saddles with the learned potential PET-MAD, 2 runs (134 to 142 atoms): 4,891 to 7,371 s each on 16 vCPUs (AMD EPYC).", "a search for a fragment's poses among spectators with the learned potential PET-MAD (141 atoms): 2,069 s on 16 vCPUs (Intel Xeon).", "rev-vdW-DF2 search for a saddle and its ends in our DFT code, with the learned potential PET-MAD choosing the steps (142 atoms): 16,551 s on 16 vCPUs (AMD EPYC).", "r²SCAN+rVV10 single point on a slab in our DFT code, with a search for lower electronic states, 2 runs (108 to 142 atoms): 416 to 1,506 s each on 16 vCPUs (AMD EPYC, Intel Xeon).", "optB88-vdW single point on a slab in our DFT code, with a search for lower electronic states, 2 runs (108 to 142 atoms): 87 to 169 s each on 16 vCPUs (AMD EPYC).", "RPBE single point on a slab in our DFT code, with a search for lower electronic states, 2 runs (108 to 142 atoms): 66 to 103 s each on 16 vCPUs (AMD EPYC).", "rev-vdW-DF2 relaxation of a held top in our DFT code, with the learned potential PET-MAD choosing the steps (142 atoms): 384 s on 16 vCPUs (Intel Xeon).", "rev-vdW-DF2 force constants of an adsorbate by finite differences in our DFT code, 6 runs (142 atoms): 1,348 to 2,166 s each on 16 vCPUs (AMD EPYC, Intel Xeon)."]}